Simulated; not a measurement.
{"formula": "CsLaGe2O6", "space_group": "C2/c", "property": "Bader charges", "method": {"name": "r²SCAN, with Bader's analysis of the density", "program": "our DFT code", "known_error": "In our tests on over 100 crystals, our DFT code's and VASP's mean charges of an element differed by 0.01 e in the median, and by about 0.3 e at most, in perchlorates, where our DFT code's match a calculation with all the electrons."}, "notes": ["A Bader charge is not an oxidation state: in a salt it's usually smaller, and in an alloy it also counts how the atoms share the space.", "Our own script averages the atoms' charges, and gives any maximum of the density on a bond between two like atoms of a non-metal or metalloid to those atoms.", "The remaining notes are on the crystal's structure and ground state.", "The gap in r²SCAN is typically 20 to 30% too narrow, by our tests."], "values": {"mean_charges_e": {"Cs": 0.87, "La": 2.22, "Ge": 2.46, "O": -1.34}, "mean_basin_volumes_Å3": {"Cs": 31.2, "La": 18.9, "Ge": 8.3, "O": 16.7}}, "structure": {"cell": {"a": 10.985, "b": 10.681, "c": 5.769, "beta": 100.17}, "sites": [["Cs", "4e", 0, 0.1779, 0.25], ["La", "4e", 0, 0.621, 0.25], ["Ge", "8f", 0.2242, 0.0812, 0.8045], ["O", "8f", 0.1153, 0.4357, 0.1366], ["O", "8f", 0.1541, 0.2257, 0.7595], ["O", "8f", 0.1664, 0.0072, 0.0425]], "relaxed_in": "r²SCAN", "starting_structure": "a calculated one from the Alexandria database"}, "ground_state": {"method": "r²SCAN", "program": "our DFT code", "energy_above_hull_meV_per_atom": 45, "magnetic_order": "none"}, "run_times": {"this_property": ["Our DFT code, r²SCAN single point with Bader charges (20 atoms, 147 k-points): 21 s on 16 vCPUs (Intel Xeon)."]}}